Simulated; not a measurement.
{"formula": "LiGeSbO5", "space_group": "C2/c", "property": "orbital make-up of the electronic states", "method": {"name": "r²SCAN, with Löwdin's projections of the states", "program": "our DFT code", "known_error": "In our tests on 61 crystals, our DFT code and VASP agreed within 0.05 eV on a centre and 1 point on a share nine times in ten, but another choice of orbitals often changes a share by 10 to 60% of itself, and typically moves a centre by 0.1 eV, or by 0.3 for an early metal's d and 0.7 for a metal's p."}, "notes": ["Our DFT code projects the states on free atoms' orbitals, made orthogonal by Löwdin's method, and our own script averages over energy, so counts and shares are approximate.", "A shell's centre is the mean energy of the middle 80% of its filled states, over all its element's atoms, and its marks are the means around their 10% and 90% points. Its count includes its share of the bonds, so a formally empty shell has one too.", "What a shell has below the lowest energy that is counted, as in the 2s bands of N, O and F, is left out, so its count can be short.", "Energies are from the valence-band top, and states are counted down to −12 eV, or −17 for Ge 4s and Sb 5s. A shell may have gaps between its marks, so its centre is a mean and needn't be a level. Weight in a distant band can pull a mark far out, and the centre too.", "The shares of the highest filled and the lowest empty state are means over any states that are degenerate with them. Those within 0.3 eV can differ, since a flatter band nearby can outweigh that state.", "The rest of the states lies in shells that aren't named, such as most elements' outer s, or in no orbital, as between the atoms. At the lowest empty state it is so large that the named shells are a poor description. Most metals' empty p shells aren't projected on, so their neighbours' counts and shares take in part of that weight.", "These states are calculated without spin–orbit coupling, which would split Sb 5p.", "The remaining notes are on the crystal's structure and ground state.", "The gap in r²SCAN is typically 20 to 30% too narrow, by our tests."], "structure": {"cell": {"a": 6.359, "b": 8.893, "c": 7.223, "beta": 113.95}, "sites": [["Li", "4e", 0, 0.3089, 0.25], ["Ge", "4e", 0, 0.6926, 0.25], ["Sb", "4a", 0, 0, 0], ["O", "4e", 0, 0.0875, 0.25], ["O", "8f", 0.1389, 0.1929, 0.6347], ["O", "8f", 0.187, 0.4256, 0.9367]], "relaxed_in": "r²SCAN", "starting_structure": "a calculated one from the Alexandria database"}, "values": {"filled_shells": {"Ge 4s": {"electrons_per_atom": 0.5, "centre_eV": -7.2, "lower_mark_eV": -9.0, "upper_mark_eV": -4.7}, "Ge 4p": {"electrons_per_atom": 1.0, "centre_eV": -4.03, "lower_mark_eV": -6.0, "upper_mark_eV": -2.0}, "Sb 5s": {"electrons_per_atom": 0.7, "centre_eV": -8.17, "lower_mark_eV": -9.2, "upper_mark_eV": -5.1}, "Sb 5p": {"electrons_per_atom": 1.1, "centre_eV": -4.72, "lower_mark_eV": -6.9, "upper_mark_eV": -2.4}, "O 2p": {"electrons_per_atom": 5.1, "centre_eV": -2.23, "lower_mark_eV": -5.9, "upper_mark_eV": -0.5}}, "shares_within_0.3_eV_of_the_valence_band_top_percent": {"O 2p": 98, "the rest": 2}, "shares_within_0.3_eV_of_the_conduction_band_bottom_percent": {"Sb 5s": 25, "O 2p": 24, "Ge 4s": 12, "Ge 4p": 1, "the rest": 38}, "shares_of_the_highest_filled_state_percent": {"O 2p": 99, "the rest": 1}, "shares_of_the_lowest_empty_state_percent": {"Sb 5s": 24, "O 2p": 22, "Ge 4s": 12, "the rest": 41}}, "ground_state": {"method": "r²SCAN", "program": "our DFT code", "energy_above_hull_meV_per_atom": 24, "magnetic_order": "none"}, "run_times": {"this_property": ["Our DFT code, r²SCAN single point with density of states (16 atoms, 100 k-points, 1,296-point k-mesh for the density of states): 44 s on 16 vCPUs (Intel Xeon)."]}}